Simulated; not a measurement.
{"formula": "SbSI", "space_group": "Pnma", "property": "phonon spectrum", "method": {"name": "harmonic phonons by finite displacements in r²SCAN+rVV10", "program": "Our DFT code for the forces and phonopy 4.13 for the interpolation, with our own scripts for the force constants and sums", "known_error": "In our tests of r²SCAN, 11 of 136 crystals with a measured structure had an imaginary mode, and in 7 crystals whose lowest mode was at 20i to 73i cm⁻¹, VASP's lay within 9 cm⁻¹ of it."}, "notes": ["The force constants are from frozen waves at 8 distinct wavevectors, on a superlattice that is at least 8 Å across.", "The LO–TO splitting is from Born charges and ε∞ found by perturbation theory in our DFT code with r²SCAN.", "The optical frequencies at Γ are without the shift of the longitudinal modes.", "The zone's boundary is listed only where a wave doubles the cell.", "The dispersion's lines are in the reciprocal axes of the conventional cell, and run from Γ up to the wave that doubles the primitive cell. A point with * is interpolated, which is least sure for the lowest branches, and can make a real mode imaginary. At ζ = 0 the longitudinal modes have their shift for that direction. On a superlattice under 10 Å across, a low mode with * can be off by half or more, as one was in our test of HfVGe. A mode with * that lies below the lowest calculated one may be the interpolation's own error.", "A negative frequency is an imaginary one.", "Wavevectors q are in the reciprocal axes of the conventional cell.", "The values leave out spin–orbit coupling.", "The remaining notes are on the crystal's structure and ground state.", "The gap in r²SCAN+rVV10 is typically 20 to 30% too narrow, by our tests.", "With spin–orbit coupling a gap in r²SCAN+rVV10 is usually too narrow, so it needn't be nearer the real one than the gap without."], "caution": "Some of these results are doubtful; see the notes after them.", "values": {"has_imaginary_modes": true, "most_imaginary_frequency_cm-1": -9, "most_imaginary_at": "Γ", "highest_frequency_cm-1": 326, "optical_frequencies_at_gamma_cm-1": [-9, 11, 33, 42, 44, 50, 51, 52, 54, 60, 71, 72, 72, 74, 75, 102, 116, 116, 116, 142, 152, 162, 162, 198, 200, 227, 237, 246, 246, 304, 305, 306, 320], "highest_longitudinal_frequency_at_gamma_cm-1": 326, "frequencies_at_zone_boundary_cm-1": {"q = (0, 0, 1/2)": [-7, -7, 3, 3, 33, 33, 45, 45, 47, 47, 51, 51, 65, 65, 73, 73, 75, 75, 108, 108, 122, 122, 146, 146, 162, 162, 199, 199, 231, 231, 247, 247, 305, 305, 319, 319], "q = (1/2, 0, 0)": [12, 12, 15, 15, 28, 28, 51, 51, 54, 54, 56, 56, 65, 65, 67, 67, 70, 70, 103, 103, 128, 128, 147, 147, 162, 162, 199, 199, 230, 230, 255, 255, 304, 304, 320, 320], "q = (1/2, 0, 1/2)": [14, 14, 23, 23, 41, 41, 42, 42, 51, 51, 56, 56, 64, 64, 67, 67, 68, 68, 111, 111, 123, 123, 146, 146, 162, 162, 199, 199, 231, 231, 250, 250, 306, 306, 317, 317], "q = (0, 1/2, 0)": [35, 35, 43, 43, 45, 45, 57, 57, 63, 63, 64, 64, 80, 80, 81, 81, 90, 90, 97, 97, 130, 130, 133, 133, 199, 199, 201, 201, 206, 206, 213, 213, 303, 303, 306, 306], "q = (0, 1/2, 1/2)": [35, 35, 42, 42, 47, 47, 56, 56, 63, 63, 68, 68, 77, 77, 82, 82, 90, 90, 96, 96, 129, 129, 133, 133, 200, 200, 201, 201, 207, 207, 210, 210, 305, 305, 307, 307], "q = (1/2, 1/2, 0)": [39, 39, 39, 39, 55, 55, 55, 55, 68, 68, 68, 68, 76, 76, 76, 76, 92, 92, 92, 92, 132, 132, 132, 132, 201, 201, 201, 201, 211, 211, 211, 211, 305, 305, 305, 305], "q = (1/2, 1/2, 1/2)": [44, 44, 44, 44, 54, 54, 54, 54, 68, 68, 68, 68, 77, 77, 77, 77, 90, 90, 90, 90, 132, 132, 132, 132, 201, 201, 201, 201, 210, 210, 210, 210, 306, 306, 306, 306]}, "dispersion_cm-1": {"(ζ, 0, 0)": {"ζ = 0": [-9, 0, 0, 0, 11, 33, 42, 45, 50, 51, 52, 54, 67, 71, 72, 72, 74, 75, 102, 116, 116, 131, 142, 152, 162, 162, 198, 200, 227, 237, 246, 258, 304, 305, 320, 320], "ζ = 1/4*": [-1, 9, 11, 18, 22, 25, 46, 50, 50, 52, 54, 55, 67, 67, 69, 70, 73, 74, 102, 108, 123, 131, 144, 151, 162, 162, 199, 200, 228, 234, 250, 258, 304, 305, 320, 320], "ζ = 1/2": [12, 12, 15, 15, 28, 28, 51, 51, 54, 54, 56, 56, 65, 65, 67, 67, 70, 70, 103, 103, 128, 128, 147, 147, 162, 162, 199, 199, 230, 230, 255, 255, 304, 304, 320, 320]}, "(0, ζ, 0)": {"ζ = 0": [-9, 0, 0, 0, 11, 33, 42, 44, 50, 52, 54, 60, 71, 72, 72, 74, 75, 102, 107, 116, 116, 116, 142, 152, 162, 198, 200, 227, 237, 241, 246, 246, 304, 305, 306, 320], "ζ = 1/8*": [-14, 9, 17, 31, 35, 40, 45, 51, 59, 62, 62, 71, 72, 78, 78, 81, 87, 97, 109, 112, 114, 116, 137, 139, 177, 198, 200, 224, 232, 238, 240, 241, 304, 305, 306, 316], "ζ = 1/4*": [20, 23, 32, 38, 43, 46, 57, 63, 66, 68, 73, 73, 78, 82, 83, 84, 97, 99, 114, 115, 117, 119, 122, 123, 194, 196, 199, 215, 219, 227, 229, 229, 303, 306, 306, 309], "ζ = 1/2": [35, 35, 43, 43, 45, 45, 57, 57, 63, 63, 64, 64, 80, 80, 81, 81, 90, 90, 97, 97, 130, 130, 133, 133, 199, 199, 201, 201, 206, 206, 213, 213, 303, 303, 306, 306]}, "(0, 0, ζ)": {"ζ = 0": [-9, 0, 0, 0, 13, 33, 42, 44, 50, 51, 52, 54, 60, 71, 72, 72, 75, 77, 102, 116, 116, 126, 142, 152, 162, 162, 198, 200, 227, 237, 246, 248, 304, 305, 306, 326], "ζ = 1/4*": [-9, -4, -4, 10, 19, 36, 41, 43, 50, 51, 52, 56, 58, 70, 72, 72, 75, 77, 104, 112, 120, 125, 143, 150, 162, 162, 198, 200, 228, 235, 246, 248, 304, 305, 312, 325], "ζ = 1/2": [-7, -7, 3, 3, 33, 33, 45, 45, 47, 47, 51, 51, 65, 65, 73, 73, 75, 75, 108, 108, 122, 122, 146, 146, 162, 162, 199, 199, 231, 231, 247, 247, 305, 305, 319, 319]}}, "density_of_states": {"bin_width_cm-1": 20, "percent_of_modes": [2, 8, 13, 17, 9, 7, 8, 1, 1, 6, 9, 5, 2, 0, 0, 11, 0], "percent_imaginary": 0.5}, "mean_frequency_cm-1": null, "zero_point_energy_meV_per_atom": null, "vibrational_entropy_J_per_K_mol_atoms": null, "isochoric_heat_capacity_J_per_K_mol_atoms": null}, "structure": {"cell": {"a": 10.133, "b": 4.073, "c": 9.502}, "sites": [["Sb", "4c", 0.1377, 0.25, 0.0814], ["S", "4c", 0.0247, 0.25, 0.8486], ["I", "4c", 0.1668, 0.25, 0.4488]], "relaxed_in": "r²SCAN+rVV10", "starting_structure": "a calculated one from the Materials Project"}, "ground_state": {"method": "r²SCAN+rVV10", "program": "our DFT code", "energy_above_hull_meV_per_atom": 37, "magnetic_order": "none"}, "notes_on_the_results": {"notes": ["There are imaginary modes at 2 of the 8 wavevectors that were calculated. The lowest calculated mode is 9i cm⁻¹ at Γ. It has 50% of its kinetic energy on I, 38% on Sb and 12% on S, and moves the atoms mostly along b. So the crystal would probably distort at 0 K, unless zero-point motion prevents it. Heat can make such a structure stable, which harmonic phonons can't show.", "The sums over the modes don't count as values, since they need every mode to be real. With every imaginary mode, which is 0.5% of all, taken as a real one of the same size, the sums over the zone give a mean frequency of 131 cm⁻¹, a zero-point energy of 24.3 meV per atom, and at 298 K an entropy of 43.7 and a heat capacity of 23.8 J/(K·mol of atoms). The lowest gap in the spectrum runs from 152 to 162 cm⁻¹.", "The remaining notes are on the crystal's structure and ground state.", "The crystal lies 37 meV per atom above another structure of this formula, a measured one (COD 1537520) in space group Pnma too, whose strongest bonds, judged by their lengths, form chains."]}, "run_times": {"this_property": ["Our DFT code, r²SCAN+rVV10 single point (12 atoms, 64 k-points): 17 s on 4 vCPUs (Intel Xeon).", "Our DFT code, r²SCAN+rVV10 single point, 50 runs: from 7 s (12 atoms, 64 k-points) to 43 s (24 atoms, 32 k-points) on 16 vCPUs, summing to 17 min.", "Our DFT code, r²SCAN DFPT permittivity and Born charges with their ground state (12 atoms, 40 k-points, further k-points of its own for the field's response): 27 s on 16 vCPUs (AMD EPYC).", "phonopy, phonon spectrum and thermal properties from given force constants (12 atoms): 3 s on 4 vCPUs (Intel Xeon).", "phonopy, phonon density of states from given force constants (12 atoms): 2 s on 4 vCPUs (Intel Xeon).", "phonopy, phonon dispersion from given force constants (12 atoms): 1 s on 4 vCPUs (Intel Xeon).", "Together these used 4.7 vCPU-hours."]}}